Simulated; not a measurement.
{"material": "amorphous SiO₂/largely crystalline HfO₂ with an oxide layer of 50% Ge and 50% Ti", "family": "dipole layers between amorphous silica and largely crystalline hafnia", "design": {"dopant": "Ge", "codopant": "Ti", "share": 50}, "added_cations_1e14_per_cm2": {"Ge": 3.63, "Ti": 3.63}, "method": "Learned potentials made this structure. NEP89 quenched the two films, and PET-MAD relaxed them, and then, with every mass set to 25 u, melted the middle of the stack at 5000 K, held it at 3200 K for 4.5 ps, cooled it to 1400 K in 9 ps and then to 100 K, and relaxed it. r²SCAN at 500 eV (PAW, Γ point, dipole correction) then relaxed it for up to 12 steps, towards 0.12 eV/Å. Atoms tagged 0 stayed where the potentials put them, and those tagged 2 moved as one body. The undoped stacks' and crystalline oxides' values were calculated beforehand in the DFT code, with the same PAW files. A threshold shift is the vacuum step of a blank, which is the same stack with a layer of HfO₂, less this stack's.", "check_against_measurements": "This method missed its check: for six elements, differences between mean shifts were 0.32 V off, where 0.25 was allowed and predicting no change gives 0.44. That supports a large change's direction, and not its size. The other quantities are unchecked. No measured shift was compared for Ge. Measured with Ti alone, in other stacks: about +0.25 V for 1 nm of its oxide (Maeng et al., Applied Physics Letters 96, 082905, 2010).", "limits": "There is no silicon channel, gate metal or fixed charge, and the layer was put at the interface by hand. The potentials have no explicit long-range electrostatics. PET-MAD's energies favour large dipoles more than r²SCAN's do, so it probably exaggerates differences between layers. The slab's free faces can set its gap. The melt's height is fixed by an assumed volume for each oxide, which the added thickness mostly repeats.", "note": "This is one small glass. Its step scatters from glass to glass by 0.6 to 1.2 V, depending on the layer, so only the mean of many is a prediction. A state's shares are as the DFT code divides it among the atoms, and another division would give other shares.", "zero_of_the_shifts": "The blank only adds HfO₂ to HfO₂, which should shift nothing, yet its vacuum step lies 0.26 ± 0.05 V from that of the stack with no layer, for an unknown cause. So the zero of these shifts is unsure by about that much, and those from the blank were mostly more negative than the measured ones. This layer's mean shift is negative from the blank and positive from the stack with no layer, so the calculation doesn't show which way it moves a threshold.", "threshold_shift_of_all_cells_V": {"mean": -0.12, "standard_error": 0.07, "cells": 124, "mean_from_the_stack_with_no_layer": 0.134}, "r2SCAN": {"vacuum_step_hafnia_less_silica_eV": -0.758, "slab_gap_eV": 2.851, "highest_filled_state_shares": {"O": 0.94, "Si": 0.0, "Hf": 0.05, "Ge": 0.0, "Ti": 0.0}, "lowest_empty_state_shares": {"O": 0.21, "Si": 0.0, "Hf": 0.01, "Ge": 0.01, "Ti": 0.77}, "threshold_shift_V": -0.735, "largest_force_left_eV_per_angstrom": 0.107, "dopants": {"Ge": {"effective_coordination_number": 3.98, "oxygen_bond_angstrom": 1.744, "share_of_its_oxygens_on_Si": 0.29, "share_of_its_oxygens_on_Hf": 0.21}, "Ti": {"effective_coordination_number": 4.16, "oxygen_bond_angstrom": 1.853, "share_of_its_oxygens_on_Si": 0.18, "share_of_its_oxygens_on_Hf": 0.47}}, "Si_O_Si_bridges": 43, "oxygens_on_one_Si": 10, "O_O_bonds": 0}, "HSE06_on_that_structure": {"vacuum_step_hafnia_less_silica_eV": -0.81, "slab_gap_eV": 4.073}, "structure_from_the_learned_potentials": {"cell_angstrom": [10.5, 10.5, 29.0], "elements": "O Si Si O O Si Si O O Si O O Si O O O O O Si O O O O O O O O O Si O O Si O O O Si Si O O O Si O O O Si O O Si O O Si Si Si O Si O O O O Si O O Si Si Si O Si Si O O O O Hf Hf O Hf Hf O O O Hf Hf O O O O O O O O O O Hf O O O Hf Hf Hf O O O O O O Hf O Hf O O O O O O O O O Hf Hf Hf O O O Hf O O O Hf O O Hf Hf Hf O O Hf O O Hf O O Hf O Hf Ge O Ge O Ge Ti O Ti O O O O O O O Ti O Ti O O Ge O O O", "tags": "100010111110100100110000101010101110111100001000010111000110101000100110121112112212122212122221121221112221121211222221211111121211212222111122111111111111111111111111", "positions_angstrom": [[10.215, 0.102, 9.955], [2.773, 7.508, 6.081], [5.548, 6.995, 6.885], [3.584, 1.217, 7.826], [2.572, 1.212, 10.218], [3.217, 6.475, 8.591], [0.127, 4.709, 10.45], [3.144, 2.778, 12.294], [4.936, 10.497, 10.073], [6.334, 9.64, 10.47], [8.42, 2.464, 9.134], [2.497, 7.604, 7.68], [1.108, 1.352, 16.313], [8.548, 8.969, 5.923], [0.393, 4.509, 6.659], [1.843, 7.943, 12.352], [6.854, 7.806, 7.397], [10.115, 5.268, 9.022], [3.988, 1.219, 9.428], [6.151, 8.033, 10.135], [9.142, 8.653, 8.493], [6.147, 5.694, 6.123], [2.276, 0.732, 5.693], [8.913, 0.657, 7.46], [1.324, 3.621, 10.471], [10.33, 0.14, 5.316], [0.735, 1.546, 11.965], [8.212, 4.478, 7.367], [9.95, 0.69, 11.461], [4.796, 1.503, 5.543], [9.297, 4.116, 11.135], [2.027, 4.667, 6.613], [2.77, 6.689, 10.116], [9.618, 10.061, 12.545], [4.561, 2.688, 9.846], [0.05, 9.358, 8.913], [5.546, 3.943, 9.654], [3.734, 9.573, 13.733], [7.037, 9.552, 11.975], [4.447, 7.524, 11.882], [6.69, 4.342, 6.824], [7.545, 0.778, 5.199], [4.416, 7.71, 5.928], [2.776, 3.269, 6.203], [8.372, 9.065, 12.855], [5.593, 3.934, 7.966], [2.401, 5.958, 5.645], [9.656, 5.201, 7.475], [9.346, 6.672, 6.864], [8.631, 1.667, 11.548], [8.824, 0.057, 5.928], [1.976, 2.317, 11.258], [1.494, 7.305, 10.9], [0.826, 8.32, 9.873], [1.202, 10.078, 6.021], [2.55, 5.073, 8.101], [4.798, 6.534, 8.245], [0.504, 6.053, 11.312], [5.171, 5.391, 10.33], [6.364, 1.635, 5.956], [6.781, 3.545, 10.652], [6.475, 1.238, 7.539], [8.273, 2.965, 10.675], [3.366, 1.736, 6.31], [7.773, 1.135, 8.522], [0.888, 9.844, 7.611], [5.641, 6.79, 11.103], [8.456, 7.984, 7.189], [6.737, 3.186, 5.711], [6.725, 6.359, 12.203], [7.406, 10.485, 9.59], [1.851, 8.677, 5.427], [7.932, 3.342, 19.6], [4.506, 2.154, 23.375], [6.224, 4.478, 20.146], [0.276, 8.497, 16.477], [1.057, 8.316, 19.705], [2.755, 1.006, 23.799], [1.003, 1.738, 17.94], [10.32, 7.319, 14.929], [2.753, 10.071, 22.271], [6.258, 10.07, 22.27], [7.813, 9.714, 17.974], [4.506, 3.407, 21.793], [4.017, 4.437, 18.102], [6.258, 8.697, 23.74], [9.756, 8.696, 23.751], [8.017, 8.659, 21.788], [0.969, 9.688, 18.231], [2.754, 6.258, 23.8], [0.88, 2.721, 15.495], [4.506, 0.682, 21.984], [9.753, 4.816, 22.276], [8.005, 5.935, 21.98], [6.257, 1.005, 23.798], [2.716, 4.552, 20.177], [7.946, 8.437, 19.638], [4.505, 7.404, 23.372], [4.565, 3.267, 19.657], [0.998, 8.658, 21.788], [8.008, 3.409, 21.791], [7.946, 1.724, 18.109], [3.86, 7.004, 17.53], [6.326, 9.818, 20.163], [1.005, 0.686, 21.982], [2.752, 4.818, 22.278], [4.504, 5.932, 21.985], [9.626, 0.61, 18.446], [9.76, 4.586, 20.179], [6.257, 3.446, 23.746], [2.689, 9.728, 20.147], [8.008, 0.685, 21.979], [4.866, 1.468, 14.428], [2.774, 7.135, 19.767], [1.004, 3.407, 21.796], [2.751, 8.698, 23.739], [6.256, 6.257, 23.798], [8.008, 2.152, 23.373], [6.256, 4.819, 22.275], [9.764, 5.793, 18.453], [4.507, 8.657, 21.788], [5.627, 9.655, 15.968], [0.973, 4.597, 18.299], [6.223, 0.607, 18.562], [9.627, 9.862, 20.052], [9.784, 2.073, 19.803], [6.301, 7.384, 19.312], [8.007, 7.404, 23.371], [4.545, 1.714, 18.131], [9.751, 3.444, 23.749], [7.261, 8.357, 16.034], [2.877, 0.521, 18.537], [1.002, 7.406, 23.372], [2.722, 2.01, 19.873], [9.752, 6.253, 23.8], [9.756, 10.066, 22.273], [9.755, 1.001, 23.801], [1.003, 5.933, 21.984], [4.535, 8.231, 19.627], [5.806, 4.23, 13.686], [6.553, 6.776, 15.12], [1.009, 3.177, 19.728], [2.755, 3.447, 23.751], [1.005, 2.152, 23.378], [3.405, 7.973, 13.158], [0.844, 4.982, 13.78], [1.69, 4.246, 15.069], [0.879, 7.16, 17.923], [3.064, 6.997, 15.989], [4.397, 3.055, 13.639], [4.487, 9.727, 18.33], [4.224, 10.493, 15.207], [6.263, 2.023, 19.946], [2.163, 8.479, 15.806], [10.422, 0.208, 16.222], [3.724, 6.757, 14.38], [8.277, 4.598, 18.083], [3.328, 3.71, 14.854], [2.632, 0.695, 16.266], [9.952, 6.296, 13.526], [8.538, 5.242, 13.96], [2.714, 5.563, 18.448], [8.866, 7.576, 17.19], [9.011, 7.602, 12.56], [6.842, 5.639, 13.8], [2.088, 5.514, 16.281], [8.047, 9.154, 14.466], [9.655, 7.274, 19.852]]}, "structure_after_r2SCAN": {"cell_angstrom": [10.5, 10.5, 29.0], "elements": "O Si Si O O Si Si O O Si O O Si O O O O O Si O O O O O O O O O Si O O Si O O O Si Si O O O Si O O O Si O O Si O O Si Si Si O Si O O O O Si O O Si Si Si O Si Si O O O O Hf Hf O Hf Hf O O O Hf Hf O O O O O O O O O O Hf O O O Hf Hf Hf O O O O O O Hf O Hf O O O O O O O O O Hf Hf Hf O O O Hf O O O Hf O O Hf Hf Hf O O Hf O O Hf O O Hf O Hf Ge O Ge O Ge Ti O Ti O O O O O O O Ti O Ti O O Ge O O O", "tags": "100010111110100100110000101010101110111100001000010111000110101000100110121112112212122212122221121221112221121211222221211111121211212222111122111111111111111111111111", "positions_angstrom": [[10.164, 0.082, 9.96], [2.773, 7.508, 6.081], [5.548, 6.995, 6.885], [3.584, 1.217, 7.826], [2.466, 1.2, 10.179], [3.217, 6.475, 8.591], [0.046, 4.711, 10.463], [2.982, 2.775, 12.247], [4.84, 10.516, 10.047], [6.214, 9.648, 10.422], [8.406, 2.466, 9.143], [2.497, 7.604, 7.68], [0.308, 1.227, 16.076], [8.548, 8.969, 5.923], [0.393, 4.509, 6.659], [1.748, 8.055, 12.248], [6.854, 7.806, 7.397], [10.115, 5.268, 9.022], [3.903, 1.237, 9.428], [5.968, 8.032, 10.157], [9.142, 8.653, 8.493], [6.147, 5.694, 6.123], [2.276, 0.732, 5.693], [8.913, 0.657, 7.46], [1.171, 3.56, 10.456], [10.33, 0.14, 5.316], [0.649, 1.465, 11.988], [8.212, 4.478, 7.367], [9.846, 0.649, 11.466], [4.796, 1.503, 5.543], [9.17, 4.19, 11.134], [2.027, 4.667, 6.613], [2.761, 6.694, 10.118], [9.445, 10.013, 12.519], [4.449, 2.709, 9.832], [0.05, 9.358, 8.913], [5.459, 3.94, 9.646], [3.504, 9.479, 13.904], [6.855, 9.604, 11.933], [4.373, 7.472, 12.036], [6.69, 4.342, 6.824], [7.545, 0.778, 5.199], [4.416, 7.71, 5.928], [2.776, 3.269, 6.203], [8.17, 9.029, 12.759], [5.593, 3.934, 7.966], [2.401, 5.958, 5.645], [9.656, 5.201, 7.475], [9.346, 6.672, 6.864], [8.574, 1.688, 11.542], [8.824, 0.057, 5.928], [1.835, 2.268, 11.23], [1.452, 7.301, 10.86], [0.824, 8.295, 9.805], [1.202, 10.078, 6.021], [2.55, 5.073, 8.101], [4.798, 6.534, 8.245], [0.456, 6.066, 11.274], [5.019, 5.37, 10.308], [6.364, 1.635, 5.956], [6.694, 3.522, 10.627], [6.475, 1.238, 7.539], [8.198, 2.983, 10.674], [3.366, 1.736, 6.31], [7.773, 1.135, 8.522], [0.888, 9.844, 7.611], [5.481, 6.764, 11.11], [8.456, 7.984, 7.189], [6.737, 3.186, 5.711], [6.558, 6.201, 12.146], [7.335, 10.467, 9.559], [1.851, 8.677, 5.427], [7.029, 3.133, 19.304], [3.571, 1.922, 23.111], [5.312, 4.254, 19.874], [-0.396, 8.379, 16.211], [0.152, 8.109, 19.459], [1.82, 0.774, 23.535], [0.11, 1.562, 17.704], [10.086, 7.202, 14.594], [1.818, 9.84, 22.007], [5.323, 9.838, 22.006], [7.109, 9.417, 17.784], [3.57, 3.175, 21.529], [3.095, 4.212, 17.869], [5.323, 8.466, 23.476], [8.821, 8.465, 23.487], [7.082, 8.427, 21.524], [0.067, 9.519, 18.002], [1.818, 6.027, 23.536], [0.177, 2.631, 15.293], [3.571, 0.451, 21.72], [8.818, 4.585, 22.012], [7.07, 5.703, 21.716], [5.322, 0.774, 23.534], [1.754, 4.342, 19.921], [7.028, 8.209, 19.479], [3.57, 7.173, 23.108], [3.684, 3.02, 19.384], [0.062, 8.427, 21.524], [7.073, 3.177, 21.527], [7.092, 1.471, 17.826], [3.105, 6.79, 17.462], [5.399, 9.619, 19.861], [0.07, 0.454, 21.718], [1.817, 4.586, 22.014], [3.569, 5.7, 21.721], [8.772, 0.392, 18.237], [8.864, 4.387, 19.88], [5.322, 3.215, 23.482], [1.788, 9.499, 19.879], [7.072, 0.454, 21.715], [4.332, 1.469, 14.541], [1.856, 6.913, 19.594], [0.069, 3.176, 21.532], [1.816, 8.466, 23.475], [5.32, 6.025, 23.534], [7.072, 1.921, 23.109], [5.32, 4.587, 22.011], [8.9, 5.582, 18.109], [3.571, 8.426, 21.524], [5.211, 9.89, 16.077], [0.083, 4.388, 17.99], [5.369, 0.342, 18.208], [8.765, 9.638, 19.85], [8.878, 1.863, 19.568], [5.42, 7.164, 19.095], [7.072, 7.173, 23.107], [3.67, 1.456, 17.82], [8.816, 3.213, 23.485], [6.724, 8.396, 15.838], [1.978, 0.313, 18.297], [0.067, 7.174, 23.108], [1.836, 1.808, 19.612], [8.817, 6.021, 23.536], [8.821, 9.835, 22.009], [8.82, 0.77, 23.536], [0.068, 5.702, 21.72], [3.619, 7.998, 19.32], [5.401, 4.224, 13.751], [5.909, 6.874, 14.918], [0.097, 2.985, 19.456], [1.82, 3.216, 23.487], [0.069, 1.92, 23.114], [3.204, 7.934, 13.196], [0.344, 4.77, 13.516], [1.072, 4.109, 14.909], [0.102, 6.973, 17.695], [2.37, 6.884, 15.891], [3.986, 3.071, 13.745], [3.537, 9.482, 17.99], [3.663, 10.545, 15.345], [5.376, 1.814, 19.588], [1.574, 8.415, 15.789], [9.681, 0.052, 15.904], [3.168, 6.632, 14.358], [7.397, 4.396, 17.781], [2.746, 3.643, 14.835], [1.831, 0.595, 16.066], [9.535, 6.17, 13.317], [8.124, 5.288, 14.082], [1.813, 5.37, 18.261], [8.258, 7.375, 16.697], [8.725, 7.571, 12.336], [6.438, 5.627, 13.802], [1.344, 5.424, 16.092], [7.761, 9.068, 14.349], [8.726, 7.06, 19.492]]}, "run_times": ["melt and quench of 2 cells with the learned potential PET-MAD, 64 runs (168 atoms): 2,103 to 5,665 s each on 4 vCPUs (AMD EPYC, Intel Xeon).", "r²SCAN relaxation, 126 runs (168 atoms): 106 to 608 s each on 16 vCPUs (AMD EPYC, Intel Xeon).", "HSE06 single point, 4 runs (168 atoms): 455 to 755 s each on 16 vCPUs (AMD EPYC)."]}